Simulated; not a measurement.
{"step": "SiH4* + Cl* → SiH3* + HCl*", "face": "δ-Ni₂Si(100)", "about": "Part of a network of reactions for the thermal atomic layer deposition of Ni2Si on itself. The slab was cut from the crystal at rev-vdW-DF2's lattice (a = 5.016, b = 3.715, c = 7.040 Å), and is 6.9 Å thick, with its lowest 44% of atoms held and Ni outermost. In rev-vdW-DF2 it had the lowest surface energy, by only 1 to 3%, of 57 endings of 9 low-index faces that aren't polar, each in its smallest cell, at chemical potentials midway between those of the film's equilibria with its two neighbouring solids. In rev-vdW-DF2's tests of this slab with Cl, CO and an adatom, a finer k-mesh than the energies' moved an energy of adsorption by up to 0.007 eV (0.5%), a wider cell (where the site was the same) by 0.009 eV (0.7%), and more held layers by 0.07 eV (5.0%), where the percentages are of those energies' mean size. The film is taken to be this form of the crystal, though it may grow in another, or be amorphous.", "method": "Plane-wave PAW DFT in our DFT code. rev-vdW-DF2 made the structures and vibrations, from starts that learned potentials proposed, and r²SCAN+rVV10, optB88-vdW and RPBE are single points on those structures. optB88-vdW is close kin to rev-vdW-DF2, so their agreement shows little, and RPBE has no dispersion, so it binds large fragments too weakly. A star marks what is adsorbed. Each fragment is alone in its cell on a clean face, where a film that grows is crowded and rough. Energies are electronic, with no zero-point energy unless they say so. The slab is Ni48Si24, with its lowest 32 atoms held, in a cell of 1.05 nm² by 22.5 Å, with a dipole correction. Its k-mesh is 2×2 shifted for structures and 3×3 for energies, which are extrapolated from a Gaussian smearing of 0.2 eV. Each energy had a search for lower electronic states. rev-vdW-DF2's also tested for a magnet, and the other methods have spin only where it found one. Wavenumbers are with the slab held still, so by the reduced mass the stretch of a bond to one of its atoms is too low, by up to about half where that atom is much the lighter. Reactants and products are each at their lowest found, and apart, from runs that aren't among those timed here. For a metal complex that any cycle doses, a whole silane, H2, O2, O3 and N2O, that is only among the forms in which it lands from the gas. Atoms count as bonded within 1.22 times the sum of their covalent radii plus 0.1 Å, and hollows of different stacking aren't told apart.", "search": "The learned potential PET-MAD began 18 scans and 40 guesses with the bonds half made, and refined the lowest, which it also tried at 24 other places. Another learned potential climbed from 32 copies of the lowest tops. DFT tried 2 of the lowest paths, and a lower one may exist. Moves between sites and conformers are taken to be faster than the step. One calculator jumped between all these structures, which is the likely cause of any warning on its trajectory's energy.", "known_errors": ["Against 15 barriers of small molecules on Ru, Rh, Ir and NiAl, derived from measurements (three are those of functionals that match molecular beams, one of them RPBE), the mean absolute error was 0.41 eV (46% of the mean size) in rev-vdW-DF2, 0.50 (55%) in r²SCAN+rVV10, 0.35 (39%) in optB88-vdW and 0.16 (18%) in RPBE. On average rev-vdW-DF2 put the 7 from the gas 0.56 eV (77%) too low, the 5 splittings on the surface 0.29 eV (31%) too low and the 3 recombinations 0.28 eV (22%) too high. In rev-vdW-DF2, 29 differences between them of over 0.2 eV (0.87 on average) were 58% off, and 86% had the right sign. So rev-vdW-DF2 missed our pass mark (0.2 eV and 25%, with differences under 50% off and 85% right in sign). RPBE met it. Trends between faces are barely tested. No measured case had a halogen, a precursor or a large ligand, or was on Mo or a silicide.", "A random 162 steps were searched again on PET-MAD alone, about three times as hard and from another seed. In rev-vdW-DF2 its top was over 0.1 eV lower (about 14% of a typical barrier) in 24, and that much higher in 11. Only 10 of the lower ones were converged saddles that lead to the products, and those were at most 0.5 eV lower.", "As a test of the program alone, VASP made r²SCAN+rVV10 single points on the same structures for 1099 steps of smaller fragments without spin. Its barriers differed from our DFT code's by a mean 0.004 eV (0.6% of their mean size), and by at most 0.03."], "outcome": "The top is a saddle that was converged on DFT's forces, with a negative curvature along its mode. DFT relaxations from its two sides gave the structures before and after it. Those could stop at 0.05 eV/Å, so either may be a shelf and no true minimum.", "top_above_the_reactants_eV": {"rev-vdW-DF2": 1.02, "r²SCAN+rVV10": 1.17, "optB88-vdW": 1.04, "RPBE": 1.01, "range": "0.16 eV, 15% of their mean size (0.15 eV without RPBE)"}, "reaction_energy_eV": {"rev-vdW-DF2": 0.63, "r²SCAN+rVV10": 0.63, "optB88-vdW": 0.73, "RPBE": 0.56, "range": "0.17 eV, 27% of their mean size (0.10 eV without RPBE)", "signs": "agree"}, "rates": {"about": "By transition-state theory, at kT/h over the highest in free energy of the top and the two sides, with no tunnelling, diffusion or count of equivalent paths. Where two fragments meet, a constant is per site, and is to be multiplied by both coverages. The adsorbate's atoms vibrate harmonically on a rigid slab, with imaginary modes and those under 50 cm⁻¹ raised to that, which understates the entropy of what is loosely bound.", "°C": [200, 300, 400], "forward": {"rev-vdW-DF2_zero_point_change_to_the_top_eV": -0.08, "rev-vdW-DF2_prefactor_over_the_top_at_300_°C_per_s": "8.5e+12", "log10_rate_constant_per_s": {"rev-vdW-DF2": [2.9, 4.7, 6.0], "r²SCAN+rVV10": [1.3, 3.3, 4.8], "optB88-vdW": [2.7, 4.5, 5.8], "RPBE": [3.0, 4.8, 6.0], "range": [1.7, 1.5, 1.2], "range_without_RPBE": [1.6, 1.4, 1.2]}}, "backward": {"rev-vdW-DF2_zero_point_change_to_the_top_eV": -0.08, "rev-vdW-DF2_prefactor_over_the_top_at_300_°C_per_s": "1.6e+12", "log10_rate_constant_per_s": {"rev-vdW-DF2": [8.9, 9.5, 9.9], "r²SCAN+rVV10": [7.3, 8.1, 8.8], "optB88-vdW": [9.8, 10.2, 10.5], "RPBE": [8.3, 9.0, 9.5], "range": [2.5, 2.1, 1.7], "range_without_RPBE": [2.5, 2.1, 1.7]}}}, "in_rev-vdW-DF2": {"apart": {"SiH4*": "Si to 2 Ni; H to 1 Ni (×2)", "Cl*": "Cl to 2 Ni", "HCl*": "Cl to 1 Ni", "SiH3*": "Si to 3 Ni; H to 1 Ni (×2)"}, "along_the_path": {"before": {"eV_against_the_top_on_the_structures_mesh": -0.66, "parting_Si1–H5_Å": 1.8, "forming_H5–Cl6_Å": 4.13, "bonded": "Si to 2 Ni; H to 1 Ni (×2); Cl to 1 Ni"}, "top": {"eV_against_the_top_on_the_structures_mesh": 0.0, "parting_Si1–H5_Å": 3.0, "forming_H5–Cl6_Å": 1.44, "bonded": "Si to 2 Ni; H to 1 Ni; Cl to 1 Ni"}, "after": {"eV_against_the_top_on_the_structures_mesh": -0.01, "parting_Si1–H5_Å": 3.61, "forming_H5–Cl6_Å": 1.32, "bonded": "Si to 2 Ni; H to 1 Ni; Cl to 1 Ni"}}, "at_the_top": {"bonds_to_the_slab_Å": {"Si1–Ni(s)": [2.31, 2.4], "H2–Ni(s)": [1.57], "Cl6–Ni(s)": [2.34]}, "own_bonds_Å": {"Si1–H2": 1.7, "Si1–H3": 1.5, "Si1–H4": 1.5, "H5–Cl6": 1.44}, "bader_charge_e": 0.0, "bader_charges_e": {"Si1": 1.85, "H2": -0.48, "H3": -0.61, "H4": -0.65, "H5": 0.23, "Cl6": -0.34}, "work_function_eV": {"clean": 4.95, "with_it": 5.13}, "d_band_centre_of_the_bonded_atoms_when_clean_eV": -1.33, "largest_move_of_a_slab_atom_Å": 0.22, "wavenumbers_cm-1": "62i 64 74 145 164 253 347 408 445 591 614 720 901 1058 1169 1615 2084 2112", "structure_Å": "Si1 0.00 0.00 1.55; H2 1.45 -0.88 1.62; H3 0.47 0.91 2.65; H4 -0.89 -1.03 2.16; H5 -2.04 2.20 1.44; Cl6 -2.95 3.07 2.12; Ni(s) -0.95 1.41 -0.01; Ni(s) 1.61 -0.99 0.07; Ni(s) -3.65 4.00 0.08"}}, "run_times": ["a search for a fragment's poses with the learned potential PET-MAD (77 atoms): 276 s on 16 vCPUs (AMD EPYC).", "a search for a step's saddles with the learned potential PET-MAD (78 atoms): 1,819 s on 16 vCPUs (AMD EPYC).", "rev-vdW-DF2 search for a saddle and its ends in our DFT code, with the learned potential PET-MAD choosing the steps (78 atoms): 402 s on 16 vCPUs (AMD EPYC).", "rev-vdW-DF2 relaxation of a slab in our DFT code (72 atoms): 23 s on 16 vCPUs (AMD EPYC).", "rev-vdW-DF2 single point on a slab in our DFT code, with a search for lower electronic states, 3 runs (72 to 78 atoms): 21 to 220 s each on 16 vCPUs (AMD EPYC).", "r²SCAN+rVV10 single point on a slab in our DFT code, with a search for lower electronic states, 2 runs (72 to 78 atoms): 89 to 295 s each on 16 vCPUs (AMD EPYC, Intel Xeon).", "optB88-vdW single point on a slab in our DFT code, with a search for lower electronic states, 2 runs (72 to 78 atoms): 32 to 75 s each on 16 vCPUs (AMD EPYC, Intel Xeon).", "RPBE single point on a slab in our DFT code, with a search for lower electronic states, 2 runs (72 to 78 atoms): 26 to 83 s each on 16 vCPUs (AMD EPYC, Intel Xeon).", "searches for saddles and their ends with a learned potential, and not DFT (78 atoms): 29 s on one shared H100.", "rev-vdW-DF2 force constants of an adsorbate by finite differences in our DFT code (78 atoms): 581 s on 16 vCPUs (Intel Xeon)."]}